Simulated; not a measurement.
{"formula": "TiTaB4", "space_group": "Immm", "property": "electric field gradients and quadrupole couplings", "method": {"name": "r²SCAN", "program": "dft", "known_error": "In our tests on 74 crystals, 83 quadrupole couplings of various elements lay typically 10% from the measured ones, and within 25% four times in five, though small ones can be far off."}, "notes": ["The gradients are for atoms at rest. Vzz is the tensor's principal value of largest size. A coupling is the size of eQVzz/h, for the isotope's tabulated quadrupole moment Q (Stone, IAEA, INDC(NDS)-0833, 2021).", "Spin–orbit coupling is left out, which can move the gradients at and beside Ta. In our tests it moved some heavy elements' by next to nothing, and Bi's in Bi₂Se₃ by over half."], "caution": "Some of these results are doubtful; see the notes after them.", "values": {"sites": {"Ti": {"Vzz_1e21_V_per_m2": 2.18, "asymmetry": 0.25, "isotope": "49Ti", "quadrupole_coupling_size_MHz": 13.0, "highest_NQR_line_MHz": 2.78}, "Ta": {"Vzz_1e21_V_per_m2": 7.71, "asymmetry": 0.36, "isotope": "181Ta", "quadrupole_coupling_size_MHz": 591, "highest_NQR_line_MHz": 125}, "B": {"Vzz_1e21_V_per_m2": 0.13, "asymmetry": 0.12, "Vzz_axis": "along c", "isotope": "11B", "quadrupole_coupling_size_MHz": 0.126, "highest_NQR_line_MHz": 0.063}}}, "structure": {"cell": {"a": 3.061, "b": 5.303, "c": 6.515}, "sites": [["Ti", "2a", 0, 0, 0], ["Ta", "2c", 0.5, 0.5, 0], ["B", "8l", 0, 0.3335, 0.2523]], "relaxed_in": "r²SCAN", "starting_structure": "a calculated one from the Alexandria database"}, "ground_state": {"method": "r²SCAN", "program": "dft", "energy_above_hull_meV_per_atom": 4, "magnetic_order": "none"}, "notes_on_the_results": {"notes": ["Among the atoms of B, Vzz lies along 2 different directions.", "By Löwdin's projections, B's p orbital along the axis of Vzz holds 0.93 electrons, and the two across it 0.86 each on average. These counts move charge from anions to cations, so they compare only between sites with like neighbours, and to about 0.03 electron. In our tests an imbalance of under 0.2 electron followed the gradient poorly.", "At Ti and Ta, a coarser mesh of k-points may change the gradient by up to a quarter, or by 0.04 × 10²¹ V/m² where it is small."]}, "run_times": {"this_property": ["r²SCAN single point with electric field gradients (6 atoms, 7,776 k-points): 11 s on 16 vCPUs (AMD EPYC).", "r²SCAN single point with electric field gradients (6 atoms, 3,600 k-points): 13 s on 4 vCPUs (AMD EPYC).", "r²SCAN single point (6 atoms, 1,728 k-points): 11 s on 4 vCPUs (AMD EPYC).", "Together these used 4.5 vCPU-minutes."]}}